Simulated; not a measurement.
{"formula": "Li2PbGeO4", "space_group": "Pmn2_1", "property": "band gap", "method": {"name": "HSE06, without phonons or spin–orbit coupling, but for the values that name the coupling", "program": "dft", "known_error": "In our tests on 56 compounds of Tl, Pb or Bi, HSE06 without spin–orbit coupling missed the measured gap by 0.5 eV on average, and was usually too wide."}, "notes": ["The change that spin–orbit coupling makes to the gap is from HSE06 made self-consistent with it.", "In our tests on 16 gaps under 4 eV, HSE06 with the coupling was 0.2 eV narrower than measured on average, and it can be 1 eV narrower in an ionic crystal.", "Coordinates of k are in the reciprocal axes of the conventional cell."], "structure": {"cell": {"a": 7.419, "b": 5.066, "c": 5.32}, "sites": [["Li", "4b", 0.2466, 0.1839, 0], ["Pb", "2a", 0, 0.2614, 0.4686], ["Ge", "2a", 0, 0.7156, 0.0113], ["O", "2a", 0, 0.3654, 0.0329], ["O", "2a", 0, 0.8107, 0.3332], ["O", "4b", 0.1904, 0.8365, 0.8539]], "relaxed_in": "r²SCAN", "starting_structure": "a calculated one from the Alexandria database"}, "values": {"band_gap_eV": 4.41, "gap_type": "direct", "valence_top_at": "zone-boundary point k = (0.5, 0, 0.5)", "conduction_bottom_at": "zone-boundary point k = (0.5, 0, 0.5)", "least_direct_gap_eV": 4.41, "band_gap_with_spin_orbit_eV": 4.06, "gap_type_with_spin_orbit": "indirect", "least_direct_gap_with_spin_orbit_eV": 4.1}, "ground_state": {"method": "r²SCAN", "program": "dft", "energy_above_hull_meV_per_atom": 25, "band_gap_eV": 3.71, "band_gap_with_spin_orbit_eV": 3.37, "magnetic_order": "none"}, "run_times": {"this_property": ["HSE06 single point with band energies, 2 runs (16 atoms): 17 s (36 k-points, bands at 7 k-points) and 25 s (24 k-points, bands at 3 k-points) on 16 vCPUs (Intel Xeon).", "HSE06+SOC single point with band energies (16 atoms, 24 k-points, bands at 3 k-points): 2.5 min on 16 vCPUs (Intel Xeon).", "Together these used 52 vCPU-minutes."]}}